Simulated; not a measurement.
{"formula": "NaBr", "space_group": "Fm-3m", "property": "sound speeds, the Debye temperature, and rough estimates of the thermal conductivity", "method": {"name": "Christoffel's equation for sound, starting from the crystal as relaxed in r²SCAN+rVV10", "program": "dft", "run_in": "r²SCAN+rVV10", "by_quantity": ["Debye temperature, longitudinal speed of sound, transverse speed of sound: r²SCAN+rVV10, from the elastic constants"], "in_general": "The elastic constants, from strained cells in the ground state's own method, give the speeds and the Debye temperature. Cahill's model gives the conductivity of a glass, and Slack's formula a rough one for the crystal, with no scattering calculated and the anharmonicity guessed from Poisson's ratio. In our test on 51 measured crystals, with r²SCAN's elastic constants, Slack's was typically off by a factor of 2.6, either way. The ground state's own program gives the stresses. Our own scripts fit the elastic constants to them, and apply the published formulas."}, "structure": {"cell": {"a": 5.897}, "sites": [["Na", "4a", 0, 0, 0], ["Br", "4b", 0.5, 0.5, 0.5]], "relaxed_in": "r²SCAN+rVV10", "starting_structure": "a measured one from the Crystallography Open Database"}, "values": {"longitudinal_sound_speed_of_a_polycrystal_in_km/s": 3.62, "shear_sound_speed_of_a_polycrystal_in_km/s": 2.09, "Debye_mean_of_the_sound_speeds_in_km/s": 2.3, "highest_sound_speed_in_any_direction_in_km/s": 4.01, "lowest_sound_speed_in_any_direction_in_km/s": 1.82, "acoustic_impedance_of_a_polycrystal_in_MRayl": 12.1, "Debye_temperature_from_the_elastic_constants_in_K": 232, "least_lattice_thermal_conductivity_at_300_K_by_Cahill's_model_in_W/(m_K)": 0.48, "lattice_thermal_conductivity_at_300_K_by_Slack's_formula_in_W/(m_K)": 5.6}, "notes_on_the_results": {"notes": ["Sound, from the elastic constants by the DFT code's r²SCAN+rVV10: in a polycrystal 3.62 km/s lengthwise and 2.09 in shear, from a bulk modulus of 24.4 GPa, a shear modulus of 14.6 GPa and a density of 3.33 g/cm³. Its acoustic impedance is 12.1 MRayl.", "The three waves' speeds in km/s are 4.01, 1.82 and 1.82 along a. Over all directions they range from 1.82 to 4.01.", "Debye temperature: 232 K, from a mean speed of 2.30 km/s, which is over the single crystal's directions and weights the slowest waves most.", "Cahill's model gives 0.48 W/(m K) at 300 K for the conductivity that its lattice would have as a glass, which is roughly the least that it could have.", "Slack's formula gives 5.6 W/(m K) at 300 K, for 2 atoms in the primitive cell and a Grüneisen parameter of 1.50, which is only guessed from Poisson's ratio, 0.25. No scattering of phonons was calculated."]}, "run_times": {"this_calculation": ["r²SCAN+rVV10 relaxation in a fixed cell for the elastic constants, 2 runs (2 atoms, 7×7×7 k-mesh, 1 step): 4 s each on 4 vCPUs (Intel Xeon)."]}}